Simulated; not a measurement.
{"formula": "LuPtBi", "space_group": "F-43m", "property": "sound speeds, the Debye temperature, and rough estimates of the thermal conductivity", "method": {"name": "Christoffel's equation for sound, starting from the crystal as relaxed in optB86b-vdW", "program": "VASP 6.6.1", "run_in": "optB86b-vdW", "by_quantity": ["Debye temperature, longitudinal speed of sound, transverse speed of sound: optB86b-vdW, from the elastic constants"], "in_general": "The elastic constants, from strained cells in the ground state's own method, give the speeds and the Debye temperature. Cahill's model gives the conductivity of a glass, and Slack's formula a rough one for the crystal, with no scattering calculated and the anharmonicity guessed from Poisson's ratio. In our test on 51 measured crystals, with r²SCAN's elastic constants, Slack's was typically off by a factor of 2.6, either way. The ground state's own program gives the stresses. Our own scripts fit the elastic constants to them, and apply the published formulas."}, "structure": {"cell": {"a": 6.625}, "sites": [["Lu", "4a", 0, 0, 0], ["Pt", "4c", 0.25, 0.25, 0.25], ["Bi", "4b", 0.5, 0.5, 0.5]], "relaxed_in": "optB86b-vdW", "starting_structure": "a calculated one from the Materials Project"}, "values": {"longitudinal_sound_speed_of_a_polycrystal_in_km/s": 3.43, "shear_sound_speed_of_a_polycrystal_in_km/s": 1.78, "Debye_mean_of_the_sound_speeds_in_km/s": 1.99, "highest_sound_speed_in_any_direction_in_km/s": 3.45, "lowest_sound_speed_in_any_direction_in_km/s": 1.74, "acoustic_impedance_of_a_polycrystal_in_MRayl": 45.3, "Debye_temperature_from_the_elastic_constants_in_K": 205, "least_lattice_thermal_conductivity_at_300_K_by_Cahill's_model_in_W/(m_K)": 0.45, "lattice_thermal_conductivity_at_300_K_by_Slack's_formula_in_W/(m_K)": null}, "notes_on_the_results": {"notes": ["Sound, from the elastic constants by VASP's optB86b-vdW: in a polycrystal 3.43 km/s lengthwise and 1.78 in shear, from a bulk modulus of 99.4 GPa, a shear modulus of 41.9 GPa and a density of 13.23 g/cm³. Its acoustic impedance is 45.3 MRayl.", "The three waves' speeds in km/s are 3.40, 1.81 and 1.81 along a. Over all directions they range from 1.74 to 3.45.", "Debye temperature: 205 K, from a mean speed of 1.99 km/s, which is over the single crystal's directions and weights the slowest waves most.", "Cahill's model gives 0.45 W/(m K) at 300 K for the conductivity that its lattice would have as a glass, which is roughly the least that it could have.", "In optB86b-vdW it is a metal, whose electrons carry and scatter heat, so Slack's estimate is left out."]}, "run_times": {"this_calculation": ["The learned potential PET-OMat, finite-difference Hessian to precondition DFT's relaxation, 2 runs (3 atoms): 8 s each on 4 vCPUs (AMD EPYC).", "VASP, optB86b-vdW relaxation in a fixed cell for the elastic constants, 2 runs (3 atoms, 16×16×16 k-mesh, 3 steps): 9.1 to 22 min each on 16 vCPUs (AMD EPYC).", "Together these used 8.3 vCPU-hours."]}}